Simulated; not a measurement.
{"formula": "PaTaVO6", "space_group": "P-31c", "property": "relaxed structure and formation energy", "method": {"name": "r²SCAN+U (U = 1 eV on V)", "program": "dft", "known_error": "On oxides and halides with a U in our tests, it missed measured formation enthalpies by 0.03 eV per atom and volumes by 1% on average."}, "notes": ["A learned potential took the relaxation's first steps, and DFT finished it. No distortion of lower symmetry was looked for, except any that an order of spins or orbitals brings, so the crystal may be unstable against one.", "The values with spin–orbit coupling rest on a further run, with no atom moved and the spins started along c. All the others leave it out. With Pa to Cm we haven't tested the coupling's effect on the formation energy against measurement, and it can differ much between functionals and between programs.", "The hull is built from a list of measured and predicted phases of these elements, in the same method. Most of those were relaxed by a learned potential and then loosely by DFT, which in a few left the potential's cell as it was.", "The energies of the metals with a U, and of O₂, F₂ and Cl₂, each have a shift that is fitted to measured formation enthalpies.", "Through its 6 O, Pa shares edges with 3 Ta, and corners with 6 V. Through its 6 O, Ta shares edges with 3 Pa, and corners with 6 V. Through its 6 O, V shares corners with 6 Pa and 6 Ta.", "Our list of phases has no other structure of this formula, so none was compared.", "Few compounds of Pa have been made, so a missing competing phase is likelier than usual.", "Protactinium has no stable isotope, so this crystal is radioactive.", "In our tests on oxides, the gap in r²SCAN with a U missed measured ones by 0.5 eV on average, and was about as often too wide as too narrow.", "r²SCAN+U can choose the wrong magnetic order, or give one to a crystal that really has none."], "structure": {"cell": {"a": 5.535, "c": 8.711}, "sites": [["Pa", "2c", "1/3", "2/3", 0.25], ["Ta", "2d", "2/3", "1/3", 0.25], ["V", "2b", 0, 0, 0], ["O", "12i", 0.0265, 0.3594, 0.6309]], "relaxed_in": "r²SCAN+U (U = 1 eV on V)", "before_relaxation": {"source": "a calculated one from the Alexandria database", "space_group": "P-31c", "cell": {"a": 5.576, "c": 8.943}, "sites": [["Pa", "2c", "1/3", "2/3", 0.25], ["Ta", "2d", "2/3", "1/3", 0.25], ["V", "2b", 0, 0, 0], ["O", "12i", 0.0247, 0.3607, 0.6327]]}}, "values": {"formation_energy_eV_per_atom": -3.151, "energy_above_hull_meV_per_atom": 160, "band_gap_eV": 1.45, "gap_is_direct": false, "least_direct_gap_eV": 1.46, "density_g_per_cm3": 8.03, "volume_Å3_per_atom": 12.84, "magnetic_order": "antiferromagnetic", "kind_of_order_is_decided_in_this_method": true, "net_moment_μB_per_formula_unit": 0.0, "formation_energy_with_spin_orbit_eV_per_atom": -3.162, "band_gap_with_spin_orbit_eV": 1.36, "dimensions_of_bonding": 3, "is_polar": false, "nearest_neighbours_Å": {"Ta–O": 1.99, "Pa–O": 2.19, "V–O": 2.23}, "neighbours": {"Pa": "6 O at 2.19 Å [PaO₆ octahedron, angles 76 to 99°]", "Ta": "6 O at 1.99 Å [TaO₆ octahedron, angles 85 to 95°]", "V": "6 O at 2.23 Å [VO₆ octahedron, angles 84 to 96°]", "O": "1 Ta at 1.99 Å, 1 Pa at 2.19 Å and 1 V at 2.23 Å"}, "shortest_distances_of_other_pairs_Å": {"Pa–Ta": 3.2, "Pa–V": 3.87, "Ta–V": 3.87}, "lowest_mixture_of_other_formulas": [{"formula": "Pa2VO6", "space_group": "C2/c", "share_of_atoms": 0.5, "formation_energy_eV_per_atom": -3.59, "structure_is_from": "our own calculations"}, {"formula": "Ta2VO6", "space_group": "P4_2/mnm", "share_of_atoms": 0.5, "formation_energy_eV_per_atom": -3.032, "structure_is_from": "the Materials Project"}], "energy_above_that_mixture_meV_per_atom": 160}, "notes_on_the_results": {"notes": ["The formation energy is relative to tetragonal Pa, bcc Ta, V's fitted energy and O₂'s fitted energy.", "Occupations of the d shells' natural orbitals, out of 1 for each spin, with U = 1 eV on V: V, majority 0.97 × 3, 0.12 × 2 and minority 0.10 × 2, 0.03 × 3.", "The band gap is indirect, from a point near k = (0.31, 0.31, 0.46) to L. The least direct gap lies at L. Here k is in the reciprocal axes of the conventional cell."]}, "run_times": {"relaxation_and_ground_state": ["The learned potential PET-OMat, first guess at the structure, which DFT may not use (18 atoms): 9 s on 4 vCPUs (Intel Xeon).", "r²SCAN+U single point, 10 runs: from 9 s (18 atoms, 24 k-points, spin-polarised, light settings) to 27 s (18 atoms, 48 k-points, spin-polarised) on 4 vCPUs, summing to 2.7 min.", "r²SCAN+U single point, 3 runs (spin-polarised): from 16 s (18 atoms, 245 k-points) to 81 s (72 atoms, 16 k-points, light settings) on 16 vCPUs (Intel Xeon), summing to 2.2 min.", "r²SCAN+U relaxation (18 atoms, 48 k-points, spin-polarised, 6 steps): 54 s on 16 vCPUs (Intel Xeon).", "r²SCAN+U single point with band energies, 2 runs (18 atoms, 245 k-points, spin-polarised): 15 s (bands at 53 k-points) and 40 s (bands at 75 k-points) on 16 vCPUs.", "r²SCAN+U single point with band energies (18 atoms, 24 k-points, bands at 15 k-points, spin-polarised): 42 s on 4 vCPUs (Intel Xeon).", "r²SCAN+U+SOC single point with band energies (18 atoms, 24 k-points, bands at 15 k-points): 39 s on 16 vCPUs (AMD EPYC).", "Together these used 90 vCPU-minutes."]}}